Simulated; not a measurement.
{"formula": "Cs5TaO4F2", "space_group": "Amm2", "property": "electric field gradients and quadrupole couplings", "method": {"name": "r²SCAN+rVV10", "program": "dft", "known_error": "In our tests on 74 crystals, 83 quadrupole couplings of various elements lay typically 10% from the measured ones, and within 25% four times in five, though small ones can be far off."}, "notes": ["The gradients are for atoms at rest. Vzz is the tensor's principal value of largest size. A coupling is the size of eQVzz/h, for the isotope's tabulated quadrupole moment Q (Stone, IAEA, INDC(NDS)-0833, 2021). A site's number counts its element's sites in the structure's order.", "Spin–orbit coupling is left out, which can move the gradients at and beside Ta. In our tests it moved some heavy elements' by next to nothing, and Bi's in Bi₂Se₃ by over half.", "The remaining notes are on the crystal's structure and ground state.", "In a wide-gap oxide of Ti, V, Nb, Ta, Mo or W, the gap in r²SCAN+rVV10 is typically 0 to 15% below the measured edge of absorption, by our tests."], "caution": "Some of these results are doubtful; see the notes after them.", "structure": {"cell": {"a": 8.411, "b": 10.628, "c": 6.888}, "sites": [["Cs", "2a", 0, 0, 0], ["Cs", "8f", 0.2632, 0.1795, 0.4918], ["Ta", "2b", 0.5, 0, -0.0045], ["O", "4c", 0.3202, 0, 0.152], ["O", "4e", 0.5, 0.142, 0.8376], ["F", "4d", 0, 0.2266, 0.7513]], "relaxed_in": "r²SCAN+rVV10", "starting_structure": "a calculated one from the Alexandria database"}, "values": {"sites": {"Cs1": {"Vzz_1e21_V_per_m2": 9.57, "asymmetry": 0.47, "isotope": "133Cs", "quadrupole_coupling_size_MHz": 0.794, "highest_NQR_line_MHz": 0.166}, "Cs2": {"Vzz_1e21_V_per_m2": 10.4, "asymmetry": 0.3, "isotope": "133Cs", "quadrupole_coupling_size_MHz": 0.859, "highest_NQR_line_MHz": 0.182}, "Ta": {"Vzz_1e21_V_per_m2": -2.03, "asymmetry": 1.0, "isotope": "181Ta", "quadrupole_coupling_size_MHz": 156, "highest_NQR_line_MHz": 29.8}, "O1": {"Vzz_1e21_V_per_m2": 0.9, "asymmetry": 0.74, "Vzz_axis": "along b", "isotope": "17O", "quadrupole_coupling_size_MHz": 0.558, "highest_NQR_line_MHz": 0.154}, "O2": {"Vzz_1e21_V_per_m2": 0.4, "asymmetry": 0.64, "Vzz_axis": "along a", "isotope": "17O", "quadrupole_coupling_size_MHz": 0.249, "highest_NQR_line_MHz": 0.07}, "F": {"Vzz_1e21_V_per_m2": 0.99, "asymmetry": 0.53}}}, "ground_state": {"method": "r²SCAN+rVV10", "program": "dft", "energy_above_hull_meV_per_atom": 27, "magnetic_order": "none"}, "notes_on_the_results": {"notes": ["By Löwdin's projections, O1's p orbital along the axis of Vzz holds 1.64 electrons, and the two across it 1.63 each on average; O2's p orbital along the axis of Vzz holds 1.64 electrons, and the two across it 1.63 each on average. These counts move charge from anions to cations, so they compare only between sites with like neighbours, and to about 0.03 electron. In our tests an imbalance of under 0.2 electron followed the gradient poorly.", "Where the asymmetry is near 1, Vzz's sign and axis say little."]}, "run_times": {"this_property": ["r²SCAN+rVV10 single point with electric field gradients (12 atoms, 144 k-points): 39 s on 4 vCPUs (Intel Xeon).", "r²SCAN+rVV10 single point (12 atoms, 144 k-points): 72 s on 4 vCPUs (Intel Xeon).", "Together these used 7.4 vCPU-minutes."]}}